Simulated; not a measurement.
{"formula": "Tl3PbZn2F9", "space_group": "P-3m1", "property": "spin–orbit splittings at the band edges", "method": {"name": "r²SCAN with spin–orbit coupling", "program": "dft", "known_error": "In our tests on 11 semiconductors with no atom heavier than tellurium, r²SCAN's split-off energies were typically 5% under the measured ones (in Carrier and Wei, arXiv:cond-mat/0403409), while its gaps are usually too narrow, and its spin splittings have had only one test against measurement (Sakano et al., arXiv:1205.3005)."}, "notes": ["The bands, and so the gap, were made self-consistent with spin–orbit coupling, with no atom moved.", "The crystal has an inversion, which with time reversal keeps every level twofold, so no band's spins are split.", "The remaining notes are on the crystal's structure and ground state.", "Without spin–orbit coupling, the gap in r²SCAN of a halide of Tl or Pb is typically about 10% too narrow.", "With spin–orbit coupling a gap in r²SCAN is usually too narrow, so it needn't be nearer the real one than the gap without."], "values": {"r²SCAN_gap_without_the_coupling_eV": 3.92, "r²SCAN_gap_with_the_coupling_eV": 3.66, "valence_top_at": "H", "conduction_bottom_at": "H", "valence_spin_splitting_meV": 0, "valence_spin_splitting_coefficient_α_eV_Å": 0, "conduction_spin_splitting_meV": 0, "conduction_spin_splitting_coefficient_α_eV_Å": 0}, "structure": {"cell": {"a": 6, "c": 7.836}, "sites": [["Tl", "1a", 0, 0, 0], ["Tl", "2d", "1/3", "2/3", 0.2877], ["Pb", "1b", 0, 0, 0.5], ["Zn", "2d", "1/3", "2/3", 0.8476], ["F", "3e", 0.5, 0, 0], ["F", "6i", 0.175, 0.825, 0.7045]], "relaxed_in": "r²SCAN", "starting_structure": "a calculated one from the Alexandria database"}, "ground_state": {"method": "r²SCAN", "program": "dft", "energy_above_hull_meV_per_atom": 26, "magnetic_order": "none"}, "notes_on_the_results": {"notes": ["Without the coupling, neither edge is a threefold level that lies clear of the other bands, so no split-off energy is given."]}, "run_times": {"this_property": ["r²SCAN+SOC single point with band energies (15 atoms, 36 k-points, with a search for the band edges over many further k-points): 9 s on 16 vCPUs (Intel Xeon)."]}}